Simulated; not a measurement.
{"formula": "Ce2Mn2C3", "space_group": "C2/m", "property": "relaxed structure and formation energy", "method": {"name": "r²SCAN", "program": "dft", "known_error": "On magnetic metals in our tests, it missed measured formation enthalpies by 0.08 eV per atom and volumes by 2% on average. Its competing phases and elements may have used any of our builds. Put on one zero, their energies agreed within 0.13 meV per atom in nine of ten, but about one magnetic run in fifty ended in another state."}, "notes": ["A learned potential took the relaxation's first steps, and DFT finished it. No distortion of lower symmetry was looked for, except any that an order of spins or orbitals brings, so the crystal may be unstable against one.", "The hull is built from a list of measured and predicted phases of these elements, in the same method. Most of those were relaxed by a learned potential and then loosely by DFT, which in a few left the potential's cell as it was.", "In our tests the cohesive energies of 22 transition metals missed by 0.4 eV per atom on average, and a compound carries its elements' errors in proportion.", "The states at the Fermi level are averaged over about 0.1 eV.", "A label such as C1 counts that element's sites, in the structure's order.", "Our list of phases has no other structure of this formula, so none was compared.", "r²SCAN leaves the 4f electron of trivalent Ce at the Fermi level, which can make an insulator a metal. A partly filled 4f shell has several states in r²SCAN, and a calculation can end in one that is up to 0.1 eV per atom above the lowest.", "r²SCAN can give a metal moments that are too large, or that the real one lacks, and can choose the wrong order.", "The moment on Ce is the spin alone, without the orbital moment, which opposes the spin and is usually larger."], "values": {"formation_energy_eV_per_atom": -0.265, "energy_above_hull_meV_per_atom": 19, "cohesive_energy_eV_per_atom": 5.59, "band_gap_eV": 0.0, "states_at_fermi_level_per_eV_per_atom": 0.5, "unenhanced_sommerfeld_coefficient_mJ_per_K2_per_mol_of_atoms": 1.17, "density_g_per_cm3": 7.31, "volume_Å3_per_atom": 13.83, "magnetic_order": "antiferromagnetic", "kind_of_order_is_decided_in_this_method": true, "net_moment_μB_per_formula_unit": 0.0, "dimensions_of_bonding": 3, "is_polar": false, "nearest_neighbours_Å": {"Mn–C": 1.89, "Ce–C": 2.52}, "neighbours": {"Ce": "5 C (2 at 2.52, 1 at 2.57 and 2 at 2.70 Å), 5 Mn (1 at 3.00, 2 at 3.12 and 2 at 3.18 Å) and 6 Ce at 3.27 to 3.73 Å [1 more C at 3.17 Å]", "Mn": "4 C (1 at 1.89, 2 at 1.96 and 1 at 2.00 Å), 2 Mn at 2.57 Å and 5 Ce (1 at 3.00, 2 at 3.12 and 2 at 3.18 Å)", "C1": "2 Mn at 1.89 Å (180° apart) and 4 Ce at 2.52 Å", "C2": "3 Mn (2 at 1.96 and 1 at 2.00 Å) and 3 Ce (1 at 2.57 and 2 at 2.70 Å)"}, "lowest_mixture_of_other_formulas": [{"formula": "Ce12Mn5C15", "space_group": "P-62m", "share_of_atoms": 0.508, "formation_energy_eV_per_atom": -0.333, "structure_is_by_analogy": true}, {"formula": "CeMnC2", "space_group": "Cc", "share_of_atoms": 0.381, "formation_energy_eV_per_atom": -0.302, "structure_is_by_analogy": true}, {"formula": "Mn", "share_of_atoms": 0.111}], "energy_above_that_mixture_meV_per_atom": 19}, "structure": {"cell": {"a": 10.324, "b": 3.397, "c": 5.687, "beta": 103.9}, "sites": [["Ce", "4i", 0.3986, 0, 0.6805], ["Mn", "4i", 0.1611, 0, 0.8967], ["C", "2a", 0, 0, 0], ["C", "4i", 0.2863, 0, 0.2258]], "relaxed_in": "r²SCAN", "before_relaxation": {"source": "a calculated one from the Alexandria database", "space_group": "C2/m", "cell": {"a": 10.149, "b": 3.4, "c": 5.619, "beta": 102.66}, "sites": [["Ce", "4i", 0.3979, 0, 0.6716], ["Mn", "4i", 0.1615, 0, 0.9011], ["C", "2a", 0, 0, 0], ["C", "4i", 0.2865, 0, 0.2226]]}}, "notes_on_the_results": {"notes": ["Through its 5 C, Ce shares edges with 5 Ce and 3 Mn, and corners with 2 Ce (Ce–C–Ce 180°) and 7 Mn. Through its 4 C, Mn shares edges with 3 Ce and 2 Mn, and corners with 7 Ce and 3 Mn (Mn–C–Mn 120 to 180°).", "The formation energy is relative to fcc Ce, antiferromagnetic δ-Mn (lower in r²SCAN than its usual form) and graphite.", "The relaxed crystal is itself among the listed phases, one from Alexandria."]}, "run_times": {"relaxation_and_ground_state": ["The learned potential PET-OMat, first guess at the structure, which DFT may not use (7 atoms): 11 s on 4 vCPUs (AMD EPYC).", "r²SCAN single point, 15 runs (7 atoms): from 10 s (392 k-points, light settings) to 53 s (392 k-points, spin-polarised, light settings) on 4 vCPUs, summing to 5.6 min.", "r²SCAN single point, 28 runs (spin-polarised): from 8 s (7 atoms, 480 k-points, light settings) to 44 s (14 atoms, 240 k-points, light settings) on 16 vCPUs (Intel Xeon), summing to 8.8 min.", "r²SCAN relaxation, 8 runs (spin-polarised): from 19 s (7 atoms, 432 k-points, 7 steps) to 88 s (14 atoms, 225 k-points, 7 steps) on 16 vCPUs (Intel Xeon), summing to 6.2 min.", "r²SCAN single point (14 atoms, 180 k-points, spin-polarised, light settings): 43 s on 16 vCPUs (Intel Xeon).", "r²SCAN single point with band energies (14 atoms, 512 k-points, bands at 314 k-points, spin-polarised): 65 s on 16 vCPUs (Intel Xeon).", "Together these used 4.9 vCPU-hours."]}}